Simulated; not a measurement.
{"formula": "Pa2O4Te", "space_group": "R-3m", "property": "orbital make-up of the electronic states", "method": {"name": "r²SCAN, with Löwdin's projections of the states", "program": "our DFT code", "known_error": "In our tests on 61 crystals, our DFT code and VASP agreed within 0.05 eV on a centre and 1 point on a share nine times in ten, but another choice of orbitals often changes a share by 10 to 60% of itself, and typically moves a centre by 0.1 eV, or by 0.3 for an early metal's d and 0.7 for a metal's p."}, "notes": ["Our DFT code projects the states on free atoms' orbitals, made orthogonal by Löwdin's method, and our own script averages over energy, so counts and shares are approximate.", "A shell's centre is the mean energy of the middle 80% of its filled states, over all its element's atoms, and its marks are the means around their 10% and 90% points. Its count includes its share of the bonds, so a formally empty shell has one too.", "What a shell has below the lowest energy that is counted, as in the 2s bands of N, O and F, is left out, so its count can be short.", "Energies are from the valence-band top, and states are counted down to −12 eV, or −17 for Te 5s. A shell may have gaps between its marks, so its centre is a mean and needn't be a level. Weight in a distant band can pull a mark far out, and the centre too.", "In reality the 5f states of Pa are much changed by spin–orbit coupling and by correlation, which are left out, so their figures are only a rough guide.", "The shares of the highest filled and the lowest empty state are means over any states that are degenerate with them. Those within 0.3 eV can differ, since a flatter band nearby can outweigh that state.", "The rest of the states lies in shells that aren't named, such as most elements' outer s, or in no orbital, as between the atoms. Most metals' empty p shells aren't projected on, so their neighbours' counts and shares take in part of that weight.", "The d shell of Pa is wide enough to take in part of the neighbours' states, so its weight in the filled states can be too high.", "These states are calculated without spin–orbit coupling, which would split Te 5p, and could mix or swap the make-up of the band edges.", "The remaining notes are on the crystal's structure and ground state.", "Few compounds of Pa have been made, so a missing competing phase is likelier than usual.", "Where empty 5f levels set the gap, that in r²SCAN can be far narrower than a hybrid functional's, and we haven't tested it against measurement."], "values": {"filled_shells": {"Pa 6d": {"electrons_per_atom": 1.7, "centre_eV": -6.06, "lower_mark_eV": -8.8, "upper_mark_eV": -2.7}, "Pa 5f": {"electrons_per_atom": 1.5, "centre_eV": -4.36, "lower_mark_eV": -6.6, "upper_mark_eV": -1.5}, "O 2p": {"electrons_per_atom": 4.6, "centre_eV": -5.37, "lower_mark_eV": -7.3, "upper_mark_eV": -3.7}, "Te 5s": {"electrons_per_atom": 1.7, "centre_eV": -11.17, "lower_mark_eV": -11.6, "upper_mark_eV": -9.2}, "Te 5p": {"electrons_per_atom": 4.2, "centre_eV": -2.41, "lower_mark_eV": -4.8, "upper_mark_eV": -1.0}}, "shares_within_0.3_eV_of_the_valence_band_top_percent": {"Te 5p": 53, "Pa 5f": 32, "O 2p": 7, "Pa 6d": 6, "the rest": 1}, "shares_within_0.3_eV_of_the_conduction_band_bottom_percent": {"Pa 5f": 94, "Pa 6d": 2, "Te 5p": 1, "O 2p": 1, "the rest": 1}, "shares_of_the_highest_filled_state_percent": {"Te 5p": 69, "Pa 6d": 10, "O 2p": 10, "Pa 5f": 10, "the rest": 1}, "shares_of_the_lowest_empty_state_percent": {"Pa 5f": 97, "Pa 6d": 1, "Te 5p": 1}}, "structure": {"cell": {"a": 3.89, "c": 24.556}, "sites": [["Pa", "6c", 0, 0, 0.23], ["O", "6c", 0, 0, 0.1404], ["O", "6c", 0, 0, 0.4289], ["Te", "3a", 0, 0, 0]], "relaxed_in": "r²SCAN", "starting_structure": "a calculated one from the Alexandria database"}, "ground_state": {"method": "r²SCAN", "program": "our DFT code", "energy_above_hull_meV_per_atom": 0, "magnetic_order": "none"}, "notes_on_the_results": {"notes": ["The remaining notes are on the crystal's structure and ground state.", "Spin–orbit coupling takes the ground state's density of states at the Fermi level from 0.00 to 0.64 per eV per atom."]}, "run_times": {"this_property": ["Our DFT code, r²SCAN single point with density of states (7 atoms, 11×11×11 k-mesh, 17×17×17 k-mesh for the density of states): 21 s on 16 vCPUs (Intel Xeon)."]}}